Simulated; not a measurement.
{"formula": "NaHgIn", "space_group": "P-6m2", "property": "orbital make-up of the electronic states", "method": {"name": "r²SCAN, with Löwdin's projections of the states", "program": "our DFT code", "known_error": "In our tests on 61 crystals, our DFT code and VASP agreed within 0.05 eV on a centre and 1 point on a share nine times in ten, but another choice of orbitals often changes a share by 10 to 60% of itself, and typically moves a centre by 0.1 eV, or by 0.3 for an early metal's d and 0.7 for a metal's p."}, "notes": ["Our DFT code projects the states on free atoms' orbitals, made orthogonal by Löwdin's method, and our own script averages over energy, so counts and shares are approximate.", "A shell's centre is the mean energy of the middle 80% of its filled states, over all its element's atoms, and its marks are the means around their 10% and 90% points. Its count includes its share of the bonds, so a formally empty shell has one too.", "Energies are from the Fermi level, and states are counted down to −17 eV. A shell may have gaps between its marks, so its centre is a mean and needn't be a level. Weight in a distant band can pull a mark far out, and the centre too.", "Densities of states are of both spins, and are converged to about 5%, except beside narrow peaks and in dips. Those at the Fermi level are averaged over about 0.1 eV, so beside a steep edge they take in its tail.", "The rest of the states lies in shells that aren't named, such as most elements' outer s, or in no orbital, as between the atoms. Most metals' empty p shells aren't projected on, so their neighbours' counts and shares take in part of that weight.", "These states are calculated without spin–orbit coupling, which would split Hg 5d and In 5p."], "structure": {"cell": {"a": 5.018, "c": 3.419}, "sites": [["Na", "1a", 0, 0, 0], ["Hg", "1d", "1/3", "2/3", 0.5], ["In", "1f", "2/3", "1/3", 0.5]], "relaxed_in": "r²SCAN", "starting_structure": "a calculated one from the Open Quantum Materials Database"}, "values": {"filled_shells": {"Hg 5d": {"electrons_per_atom": 9.9, "centre_eV": -7.65, "lower_mark_eV": -8.0, "upper_mark_eV": -7.3}, "In 5s": {"electrons_per_atom": 1.5, "centre_eV": -5.3, "lower_mark_eV": -8.2, "upper_mark_eV": -1.8}, "In 5p": {"electrons_per_atom": 2.7, "centre_eV": -2.3, "lower_mark_eV": -6.5, "upper_mark_eV": -0.4}}, "states_at_the_fermi_level_per_eV_per_atom": 0.28, "mean_states_per_eV_per_atom_in_ranges_from_the_fermi_level": {"−1.5 to 0 eV": 0.36, "−0.3 to 0 eV": 0.3, "0 to 0.3 eV": 0.28, "0 to 1.5 eV": 0.35}, "shares_at_the_fermi_level_percent": {"In 5p": 73, "In 5s": 8, "Hg 5d": 2, "the rest": 18}, "states_at_the_fermi_level_per_eV_per_atom_of_its_element": {"Hg 5d": 0.015, "In 5s": 0.066, "In 5p": 0.62}}, "ground_state": {"method": "r²SCAN", "program": "our DFT code", "energy_above_hull_meV_per_atom": 0, "magnetic_order": "none"}, "notes_on_the_results": {"notes": ["Within 1.5 eV of the Fermi level the density of states, per eV and atom and averaged over about 0.1 eV, is highest (0.45) at +1.25 eV. Within 1.5 eV of the Fermi level it is lowest (0.26) at +0.05 eV."]}, "run_times": {"this_property": ["Our DFT code, r²SCAN single point with density of states (3 atoms, 640 k-points, 4,275-point k-mesh for the density of states): 31 s on 4 vCPUs (Intel Xeon)."]}}